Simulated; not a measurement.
{"formula": "BaCuSb3", "space_group": "Cmcm", "property": "orbital make-up of the electronic states", "method": {"name": "r²SCAN+rVV10, with Löwdin's projections of the states", "program": "our DFT code", "known_error": "In our tests on 61 crystals, our DFT code and VASP agreed within 0.05 eV on a centre and 1 point on a share nine times in ten, but another choice of orbitals often changes a share by 10 to 60% of itself, and typically moves a centre by 0.1 eV, or by 0.3 for an early metal's d and 0.7 for a metal's p."}, "notes": ["Our DFT code projects the states on free atoms' orbitals, made orthogonal by Löwdin's method, and our own script averages over energy, so counts and shares are approximate.", "A shell's centre is the mean energy of the middle 80% of its filled states, over all its element's atoms, and its marks are the means around their 10% and 90% points. Its count includes its share of the bonds, so a formally empty shell has one too.", "Energies are from the Fermi level, and states are counted down to −12 eV, or −17 for Ba 5p, Sb 5s and Sb 5p. A shell may have gaps between its marks, so its centre is a mean and needn't be a level. Weight in a distant band can pull a mark far out, and the centre too.", "Densities of states are of both spins, and are converged to about 5%, except beside narrow peaks and in dips. Those at the Fermi level are averaged over about 0.1 eV, so beside a steep edge they take in its tail.", "The rest of the states lies in shells that aren't named, such as most elements' outer s, or in no orbital, as between the atoms. Most metals' empty p shells aren't projected on, so their neighbours' counts and shares take in part of that weight.", "The empty d shell of Ba is projected on for the shares, and not for the counts.", "The d shell of Ba is wide enough to take in part of the neighbours' states, so its weight at the Fermi level can be too high.", "These states are calculated without spin–orbit coupling, which would split Ba 5p and Sb 5p."], "structure": {"cell": {"a": 7.704, "b": 9.983, "c": 7.213}, "sites": [["Ba", "4c", 0, 0.2325, 0.25], ["Cu", "4c", 0, 0.6164, 0.25], ["Sb", "4c", 0, 0.8798, 0.25], ["Sb", "8e", 0.2894, 0, 0]], "relaxed_in": "r²SCAN+rVV10", "starting_structure": "a calculated one from the Alexandria database"}, "values": {"filled_shells": {"Ba 5p": {"electrons_per_atom": 6.0, "centre_eV": -14.1, "lower_mark_eV": -14.2, "upper_mark_eV": -13.4}, "Cu 3d": {"electrons_per_atom": 9.8, "centre_eV": -3.33, "lower_mark_eV": -4.0, "upper_mark_eV": -2.3}, "Sb 5s": {"electrons_per_atom": 1.8, "centre_eV": -9.33, "lower_mark_eV": -11.4, "upper_mark_eV": -4.0}, "Sb 5p": {"electrons_per_atom": 3.7, "centre_eV": -3.04, "lower_mark_eV": -6.8, "upper_mark_eV": -0.8}}, "states_at_the_fermi_level_per_eV_per_atom": 0.42, "mean_states_per_eV_per_atom_in_ranges_from_the_fermi_level": {"−1.5 to 0 eV": 0.45, "−0.3 to 0 eV": 0.37, "0 to 0.3 eV": 0.37, "0 to 1.5 eV": 0.44}, "shares_at_the_fermi_level_percent": {"Sb 5p": 67, "Ba 5d": 12, "Sb 5s": 8, "Cu 3d": 6, "the rest": 6}, "states_at_the_fermi_level_per_eV_per_atom_of_its_element": {"Ba 5d": 0.26, "Cu 3d": 0.13, "Sb 5s": 0.057, "Sb 5p": 0.47}}, "ground_state": {"method": "r²SCAN+rVV10", "program": "our DFT code", "energy_above_hull_meV_per_atom": 65, "magnetic_order": "none"}, "notes_on_the_results": {"notes": ["Within 1.5 eV of the Fermi level the density of states, per eV and atom and averaged over about 0.1 eV, is highest (0.59) at the upper end of that range. Within 1.5 eV of the Fermi level it is lowest (0.29) at −0.30 eV.", "The remaining notes are on the crystal's structure and ground state.", "The crystal's relaxation began in space group P2_1/m with 10 atoms in the primitive cell, and ended within 0.03 Å of the higher symmetry of space group Cmcm."]}, "run_times": {"this_property": ["Our DFT code, r²SCAN+rVV10 single point with density of states, 2 runs (10 atoms, 180 k-points, 1,089-point k-mesh for the density of states): 33 to 47 s each on 16 vCPUs (AMD EPYC).", "Of these, the runs added for the analysis of the shells (methods run: r²SCAN+rVV10) used 8.8 vCPU-minutes.", "Of these, the runs added for the analysis of the Fermi level (methods run: r²SCAN+rVV10) used 13 vCPU-minutes.", "A calculation may also rest on runs that weren't added for it."]}}